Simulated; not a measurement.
{"property": "binding energies and charge levels of a defect pair", "host": "rutile GeO₂", "formula": "GeO2", "space_group": "P4_2/mnm", "defect": "As on a site of Ge next to an interstitial H", "symbol": "As_Ge–H_i", "method": "The defects' values and the gaps are calculated by DFT, and not measured. The main ones are the hybrid HSE06's, with PBE0's and r²SCAN's beside them where those were obtained. The program is the DFT code, a plane-wave PAW code, at 420 eV, with one mean-value k-point in each supercell. In every functional the cell is held at r²SCAN's lattice, and the host's sites and the distances between them are r²SCAN's. At each charge r²SCAN relaxed many starts in the small cell (sites, bonds made or broken, spins and random moves), and the best of those in the main cell. HSE06 then relaxed the best few at the charges that might be stable, with further starts where a carrier might settle on one atom. PBE0, whose gap is wider, relaxed HSE06's lowest states again. Charged cells have Kumagai and Oba's correction (Phys. Rev. B 89, 195205), by our own code, with the static permittivity. Band edges are the perfect crystal's in the same functional, a hybrid's from a coarse mesh plus r²SCAN's change to a fine one, and they aren't shifted to the measured gap. As a check of the size, r²SCAN's lowest structures were relaxed again in the large cell. There is no spin–orbit coupling, dispersion term or vibrational energy. Each run's spin is collinear and fixed. Open shells with no net spin were tried only on dangling bonds in a covalent crystal, or where some moments had turned over by themselves. Holes on separate anions were mostly tried only with parallel spins, so their net spin is undecided.", "known_error": "Against 60 measured levels of pairs, most of them in Si and none a deep one in an oxide, this method's HSE06 missed by 0.09 eV on average and by at most 0.42, so close levels or spins may be in the wrong order, and 14 of the 60 came out metastable or at or beyond a band's edge. Against 18 measured binding energies HSE06 missed by 0.21 eV on average and by at most 0.74, nearly always binding too strongly. Other functionals' values weren't checked against measurements. Levels in wide-gap oxides and nitrides are probably less sure, since they move with the share of exact exchange. The large cell moved about 95% of r²SCAN's levels and bindings by 0.09 eV or less, though it tends to move a layered host's further. Searching 61 defects again, with three times the random moves, found a lower state in HSE06 for 5 of them, by 0.2 to 0.5 eV, and at 7 of 183 stable charges.", "definitions": "The two parts are nearest neighbours of their kinds of site, and an interstitial lies beside its partner or on an atom beside it. A binding energy is the separate parts' energy less the pair's, so it's positive where they attract. At a fixed charge the parts share it in the cheapest way that their counted states allow, which may leave a hole (h⁺) or an electron (e⁻) to the crystal. At a given Fermi level each has its own stable charge, and electrons come and go at that level. A neutral defect is the lowest of its neutral state and its charged ones with their carriers given to the crystal, at the band's edge or self-trapped. Each charge has the lowest sites, shape and spin that were found for it, so a level may join states on unlike sites. Levels are thermodynamic. Stable charges, structures and unlabelled values are HSE06's. A level at or just beyond an edge is of a localised state, and may lie inside the real gap, above all where HSE06's is too narrow. Another functional's values are for the same charges, from its own valence band, and may lie outside its own gap. They're left out where no such state was obtained in it, or its lowest isn't counted. A state isn't counted if a carrier has over 30% of its weight spread on the far half of the atoms, so shallow, hydrogen-like levels are missing, and such a donor or acceptor shows as charged across the gap. Nor is one in which the host breaks down at an extreme charge, by joining its anions with more holes than the parts bring or by further atoms leaving their sites, though most that have a milder charge's shape do count, as do most pairs with v_O at +2. Such states weren't searched in full. A state's energy is its cell's less the perfect cell's, with its electrons exchanged at the valence band's top and no reservoir for its atoms. Its nearest atoms are in Å from its middle. An atom's moment is the spin in its share of the cell, which can be a neighbour's dangling bond's. A small v is a vacancy.", "notes_with_values_in_HSE06_unless_they_name_another_method": [], "band_gap_eV": {"HSE06": 3.74, "PBE0": 4.47, "r2SCAN": 2.52}, "binding_energies": {"at_fixed_charge": [{"reaction": "As_Ge(+1) + H_i(+1) → As_Ge–H_i(+2)", "binding_eV": {"HSE06": -0.37, "PBE0": -0.37, "r2SCAN": -0.37, "r2SCAN_in_the_large_cell": -0.34}}, {"reaction": "As_Ge(-1) + H_i(+1) → As_Ge–H_i(0)", "binding_eV": {"HSE06": 0.86, "PBE0": 0.86, "r2SCAN": 0.83, "r2SCAN_in_the_large_cell": 0.78}}], "by_fermi_level_in_HSE06": [{"fermi_level": "the valence band's top", "reaction": "As_Ge(+1) + H_i(+1) → As_Ge–H_i(+2)", "binding_eV": {"HSE06": -0.37}}, {"fermi_level": "mid-gap", "reaction": "As_Ge(+1) + H_i(+1) → As_Ge–H_i(+2)", "binding_eV": {"HSE06": -0.37}}, {"fermi_level": "the conduction band's bottom", "reaction": "As_Ge(-1) + H_i(+1) → As_Ge–H_i(0)", "binding_eV": {"HSE06": 0.86}}], "between_neutral_defects_in_HSE06": {"binding_eV": {"HSE06": 1.12}, "with_their_carriers_in_the_crystal": ["As_Ge(+1)", "H_i(+1)"]}}, "stable_charges_in_HSE06": [2, 0], "charge_transition_levels": [{"transition": "(+2/0)", "above_valence_band_eV": {"HSE06": 2.99, "PBE0": 3.38, "r2SCAN": 2.07, "r2SCAN_in_the_large_cell": 2.08}, "below_conduction_band_in_HSE06_eV": 0.75}], "levels_of_metastable_charges_between": [{"transition": "(+2/+1)", "above_valence_band_eV": {"HSE06": 3.26, "r2SCAN": 2.24}, "below_conduction_band_in_HSE06_eV": 0.48}, {"transition": "(+1/0)", "above_valence_band_eV": {"HSE06": 2.73, "r2SCAN": 1.9}, "below_conduction_band_in_HSE06_eV": 1.01}], "parts_alone": {"As_Ge": {"stable_charges_in_HSE06": [1, -1], "charge_transition_levels": [{"transition": "(+1/-1)", "above_valence_band_eV": {"HSE06": 3.61, "PBE0": 4.0, "r2SCAN": 2.68, "r2SCAN_in_the_large_cell": 2.64}, "below_conduction_band_in_HSE06_eV": 0.13}], "levels_of_metastable_charges_between": [{"transition": "(0/-1)", "above_valence_band_eV": {"HSE06": 3.42, "PBE0": 3.81, "r2SCAN": 2.59}, "below_conduction_band_in_HSE06_eV": 0.32}]}, "H_i": {"stable_charges_in_HSE06": [1], "charge_transition_levels": []}}, "states": [{"method": "HSE06", "charge": 2, "stable_for_fermi_levels_eV": [0.0, 2.99], "net_spin_μB": 0, "structure": "One As lies on a 6-fold site of Ge, with 6 O at 1.81 to 1.89 Å. One H lies between the sites, with 1 O at 0.98 Å. Those two atoms are 2.47 Å apart.", "energy_eV": {"HSE06": -579.497}, "of_which_Kumagai_Oba_correction_eV": 0.636, "nearest_atoms": ["As -1.22 0.21 0.00", "H 1.22 -0.21 0.00", "O 1.81 -1.00 0.00", "O -2.00 1.06 -1.39", "O -2.00 1.06 1.39", "O -2.49 -1.09 0.00", "O -0.34 -0.64 1.39", "O -0.34 -0.64 -1.39", "O 0.20 1.46 0.00", "O 2.42 1.08 1.41", "Ge 3.41 0.32 0.00", "O 2.42 1.08 -1.41", "Ge 1.02 -2.07 1.49", "Ge 1.02 -2.07 -1.49"], "next_state_found": {"method": "HSE06", "higher_by_eV": {"HSE06": 0.13}, "net_spin_μB": 0, "structure": "One As lies on a 6-fold site of Ge, with 6 O at 1.76 to 2.02 Å and 1 H at 2.27 Å. One H lies between the sites, with 1 O at 0.99 Å. Those two atoms are 2.27 Å apart."}}, {"method": "HSE06", "charge": 1, "stable_for_fermi_levels_eV": null, "net_spin_μB": 1, "structure": "One As lies on a 6-fold site of Ge, with 6 O at 1.79 to 2.22 Å. One H lies between the sites, with 1 O at 0.98 Å. Those two atoms are 2.52 Å apart. Its largest moments, in μB, are 0.31 on As, 0.12 on O and 0.11 on O.", "energy_eV": {"HSE06": -576.236}, "of_which_Kumagai_Oba_correction_eV": 0.187}, {"method": "HSE06", "charge": 0, "stable_for_fermi_levels_eV": [2.99, 3.74], "net_spin_μB": 0, "structure": "One As lies on a 6-fold site of Ge, with 6 O at 1.85 to 2.33 Å. One H lies between the sites, with 1 O at 0.98 Å. Those two atoms are 2.58 Å apart.", "energy_eV": {"HSE06": -573.509}, "of_which_Kumagai_Oba_correction_eV": 0, "nearest_atoms": ["As -0.93 0.06 -0.89", "H 0.93 -0.06 0.89", "O 0.23 -0.74 0.96", "O -1.76 0.92 -2.30", "O 2.61 0.88 0.69", "O -0.01 -0.81 -2.37", "O -2.34 -1.35 -0.80", "O 0.45 1.47 2.11", "O 0.53 1.53 -0.77", "O -1.81 0.98 0.83", "Ge 1.39 -2.25 0.70", "O 2.27 -1.36 2.14", "Ge -0.96 0.13 2.18", "O 2.15 -1.29 -0.75", "Ge 1.32 2.37 0.67"], "next_state_found": {"method": "HSE06", "higher_by_eV": {"HSE06": 0.3}, "net_spin_μB": 0, "structure": "One H lies between the sites, with 1 O at 0.98 Å. One As lies on a 6-fold site of Ge, with 6 O at 1.83 to 2.29 Å and 1 H at 2.30 Å. Those two atoms are 2.30 Å apart."}}], "search": {"charges_tried": [-2, -1, 0, 1, 2], "r2SCAN_relaxations_in_the_small_cell": 327, "r2SCAN_relaxations_in_the_main_cell": 27, "HSE06_relaxations": 8}, "host_crystal": {"lattice": "relaxed in r²SCAN", "primitive_cell_Å": ["0.0000 0.0000 2.8698", "4.4105 0.0000 0.0000", "0.0000 4.4105 0.0000"], "atoms_Å": ["Ge 0.0000 0.0000 0.0000", "Ge 2.2052 2.2052 1.4349", "O 1.3496 1.3496 0.0000", "O 3.0609 3.0609 0.0000", "O 0.8556 3.5549 1.4349", "O 3.5549 0.8556 1.4349"], "static_permittivity_in_r2SCAN_xx_yy_zz": [14.1, 14.1, 10.4], "supercells": {"small": {"atoms": 84, "nearest_image_Å": 9.7}, "main": {"atoms": 144, "nearest_image_Å": 12.3, "matrix": [[3, 0, 2], [-3, 2, 0], [-3, 0, 2]], "k_point": [0.23, -0.23, 0.25]}, "large": {"atoms": 360, "nearest_image_Å": 16.4}}}, "run_times": ["search of many r²SCAN relaxations, four at a time, in the small cell, 9 runs (84 to 85 atoms): 769 to 1,715 s each on 16 vCPUs (AMD EPYC).", "r²SCAN relaxation, in the main cell, 28 runs: 38 to 187 s each on 8 vCPUs (AMD EPYC).", "HSE06 band edges, in the primitive cell (6 atoms): 9 s on 32 vCPUs (AMD EPYC).", "r²SCAN band edges, in the primitive cell, 2 runs (6 atoms): 5 to 11 s each on 32 vCPUs (AMD EPYC).", "HSE06 relaxation, in the main cell, 9 runs: 5 to 10 s each on one H100.", "r²SCAN relaxation, in the large cell, 3 runs: 5 to 8 s each on one H100.", "PBE0 relaxation, in the main cell, 3 runs: 5 to 6 s each on one H100.", "PBE0 band edges, in the primitive cell (6 atoms): 12 s on 32 vCPUs (AMD EPYC)."]}